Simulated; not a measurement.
{"material": "amorphous Al₂SiO₅", "defect": "O vacancy", "method": "These results are calculated by density functional theory, in the hybrid HSE06 unless a key names another functional. The film is modelled by 6 periodic cells, with no surface, which were chosen from 8 for a low energy, a wide gap and few dangling bonds. First the learned potential PET-MAD-S 1.6 quenched them from the melt at about 70 K/ps, with springs to keep hot anions from pairing. r²SCAN then aged each by keeping whichever of over 100 local disturbances lowered it, and r²SCAN+rVV10 relaxed it to zero stress. Plain r²SCAN then relaxed its atoms once more. Each site is a random O atom of a cell. The film only relaxes about the defect, and isn't melted or annealed with it. The search can move the defect by a bond or more, and to another place at each charge. Our plane-wave PAW DFT code relaxed each charge at fixed volume and spin, first in r²SCAN (500 eV) from distorted starts and from the neighbouring charges' structures, and then in HSE06 (450 eV) from the best of those, at the k-point (¼, ¼, ¼), with Γ too for the band edges. Spin–orbit coupling and zero-point motion are left out. Charged cells have Kumagai and Oba's correction, and vertical levels that of Gake et al., both in our own code, with the film's dielectric constants from perturbation theory in r²SCAN, at Γ in one to three of its cells.", "known_error": "In our tests, mostly on vacancies, H and main-group guests in oxides and nitrides, a site's thermodynamic level in HSE06 moved by 0.05 eV in VASP at the same structures (root mean square), by 0.2 in a cell four times as large, and by 0.2 with 60% more starts, which moved a mean of six sites by 0.1. Most hardly moved, and a few by 1 eV or more. Those starts moved HSE06's vertical levels by 0.4 eV, and formation energies in both HSE06 and r²SCAN by 0.2, apart from two sites in Si₃N₄. Where we compared them, HSE06's gaps of such cells lay from about 1.5 eV under measured ones (SiO₂ and AlN) to about 1 over (Nb₂O₅), so whether a level near an edge is in a real film's gap isn't settled.", "check_against_measurements": "In HSE06, eleven vertical levels in amorphous oxides were 0.9 eV from measured absorption, photoemission and detrapping energies (root mean square), which misses our bar of 0.6, though an absorption also has the attraction that these leave out. The error in a change was 1.2 eV, against 2.1 for predicting none. HSE06's thermodynamic levels in two silicate glasses failed against redox potentials in melts: under 80% of pairs were in order, and changes were worse than predicting none. A melt compensates each charge and these cells don't, and the errors follow the defect's charge, by about 1 eV for each unit.", "warnings": ["Some of these results are doubtful; see the notes after them."], "definitions": "A level is the Fermi level at which two relaxed charges are equal in energy, whatever barrier lies between them. A vertical level keeps the atoms of its first charge, and has no attraction between electron and hole. Each method's edges are its own highest filled and lowest empty levels of the same cell with nothing added. They can be tail states, and they and the film's own traps can lie on the miscoordinated atoms that a fast quench leaves. U is the level at which a charge gains an electron less that at which it loses one. It is given only at sites where every carrier is on or beside the defect, so its mean needn't be the difference of the mean levels. A carrier counts as spread if under about half of it lies in a sphere of 15 atoms' volume. So small a cell can't hold a shallow, hydrogen-like state. A state with no unpaired electron is spin-restricted. Each method has its own state of each charge, which is the lowest that it found, except that one with a spread carrier has to be 0.7 eV lower to count, and one with a carrier trapped elsewhere 0.5 eV. Charges that weren't tried can be lower, as the film itself can trap further carriers. A bond is any contact within 0.45 Å of the covalent radii's sum that no third atom bridges at over 80°. Formation energies have the Fermi level at the method's own valence edge, and exchange atoms with O₂ molecules. They leave out what the glass itself gained, where undoing the defect shows a gain. That as first relaxed is of the vacancy where it was made, with no search. An atom's spin or share is that in its Voronoi cell.", "charges_tried": ["+2", "+1", "0", "−1", "−2"], "site": "1 of 6", "place_angstrom": [2.94, 7.51, 8.95], "bonds_of_the_O_that_was_there_in_r2scan": "Si at 1.66, Al at 1.83, Al at 1.98 Å", "the_host_cells_atoms_by_number_of_bonds_in_r2scan": {"Al": {"4": 12, "5": 13, "6": 3}, "O": {"2": 24, "3": 45, "4": 1}, "Si": {"4": 14}}, "structure_before_relaxing_made_from_the_r2scan_host": {"lattice_angstrom": [[10.888, -0.079, 0.118], [-0.082, 11.377, -0.015], [0.118, -0.008, 10.495]], "positions_angstrom": {"Al1": [5.5, 3.49, 6.56], "Al2": [3.25, 6.73, 4.83], "Al3": [6.66, 0.63, 7.4], "Al4": [4.6, 1.28, 4.13], "Al5": [5.58, 9.27, 8.54], "Al6": [2.95, 8.2, 7.09], "Al7": [7.07, 10.8, 4.66], "Al8": [3.41, 3.93, 8.96], "Al9": [7.32, 7.3, 9.79], "Al10": [5.55, 6.61, 2.05], "Al11": [2.22, 10.09, 4.27], "Al12": [3.29, 8.35, 0.02], "Al13": [9.61, 1.82, 4.29], "Al14": [3.8, 2.05, 1.01], "Al15": [4.62, 9.95, 5.51], "Al16": [9.02, 7.96, 2.28], "Al17": [9.33, 3.24, 0.22], "Al18": [4.74, 3.98, 3.48], "Al19": [0.73, 3.46, 8.5], "Al20": [0.29, 7.69, 0.63], "Al21": [0.45, 5.85, 3.08], "Al22": [9.62, 0.6, 8.81], "Al23": [5.57, 4.76, 10.39], "Al24": [9.42, -0.14, 6.18], "Al25": [1.47, 1.46, 10.24], "Al26": [2.8, 3.67, 5.83], "Al27": [2.96, 6.21, 1.85], "Al28": [4.69, -0.07, 9.98], "O29": [5.91, 11.35, 5.91], "O30": [1.87, 6.25, 0.49], "O31": [9.1, 10.78, 9.96], "O32": [1.72, 8.86, 0.59], "O33": [4.51, 9.3, 7.14], "O34": [0.99, 4.33, 2.47], "O35": [4.35, 5.15, 2.04], "O36": [3.22, 8.73, 5.03], "O37": [10.42, 9.11, 1.55], "O38": [6.43, 4.31, 2.99], "O39": [10.54, 5.6, 7.31], "O40": [1.7, 6.98, 6.1], "O41": [3.65, 11.17, 4.59], "O42": [5.31, 0.79, 0.88], "O43": [8.51, 4.02, 7.63], "O44": [0.67, 11.32, 0.34], "O45": [1.83, 0.62, 6.98], "O46": [5.75, 11.18, 8.64], "O47": [1.2, 3.31, 6.74], "O48": [8.55, 3.14, 4.03], "O49": [3.86, 3.46, 7.25], "O50": [7.46, 1.96, 1.91], "O51": [10.23, 4.3, 9.44], "O52": [8.65, 0.37, 4.58], "O53": [5.95, 7.41, 8.39], "O54": [0.13, 1.73, 8.78], "O55": [10.65, 5.82, 4.75], "O56": [7.1, 9.13, 9.48], "O57": [8.29, 8.26, 0.65], "O58": [6.04, 5.1, 6.8], "O59": [0.31, 7.16, 9.46], "O60": [4.07, 7.54, 1.37], "O61": [4.59, 5.35, 8.96], "O62": [3.29, 0.87, 10.16], "O63": [10.76, 2.5, 0.82], "O64": [1.71, 10.34, 2.67], "O65": [2.11, 6.65, 3.3], "O66": [5.18, 2.76, 5.01], "O67": [10.33, 6.69, 2.04], "O68": [6.23, 6.29, 0.43], "O69": [0.82, 10.29, 5.3], "O70": [8.49, 6.39, 8.93], "O71": [5.0, 6.9, 3.96], "O72": [6.0, 9.29, 4.45], "O73": [4.32, 2.37, 2.73], "O74": [2.09, 2.12, 1.46], "O75": [10.37, 10.71, 7.55], "O76": [4.47, 9.56, 9.96], "O77": [8.22, 9.8, 5.94], "O78": [1.95, 5.09, 8.53], "O79": [2.09, 2.92, 9.43], "O80": [8.64, 4.15, 1.52], "O81": [7.24, 10.61, 1.37], "O82": [10.53, 1.4, 5.81], "O83": [4.4, 3.42, 10.45], "O84": [9.08, 8.65, 3.85], "O85": [10.01, 7.87, 6.25], "O86": [4.07, 6.78, 6.61], "O87": [3.51, 4.82, 4.71], "O88": [7.44, 7.35, 5.41], "O89": [6.46, 2.4, 7.64], "O90": [2.37, 2.19, 4.96], "O91": [6.1, 0.36, 3.41], "O92": [8.39, 0.65, 7.43], "O93": [6.95, 4.0, 9.73], "O94": [1.82, 9.41, 7.62], "O95": [7.05, 7.41, 2.75], "O96": [10.97, 1.81, 3.29], "O97": [8.54, 2.11, 9.55], "Si98": [5.19, 6.17, 7.63], "Si99": [6.59, 0.62, 1.87], "Si100": [9.37, 5.23, 8.34], "Si101": [0.11, 6.65, 5.99], "Si102": [1.21, 1.78, 6.04], "Si103": [7.61, 3.11, 8.62], "Si104": [8.76, 8.36, 5.39], "Si105": [0.76, 2.8, 2.06], "Si106": [6.39, 7.7, 4.22], "Si107": [1.0, 10.53, 6.9], "Si108": [7.76, 3.45, 2.67], "Si109": [1.74, 6.44, 9.34], "Si110": [7.97, 9.81, 0.13], "Si111": [0.88, 10.13, 1.33]}}, "gap_in_hse06_ev": 5.77, "gap_in_r2scan_ev": 4.63, "levels": [{"charges": "+2/+1", "above_valence_edge_in_hse06_ev": 4.62, "below_conduction_edge_in_hse06_ev": 1.16, "above_valence_edge_in_r2scan_ev": 3.61}, {"charges": "+1/0", "above_valence_edge_in_hse06_ev": 3.03, "below_conduction_edge_in_hse06_ev": 2.74, "above_valence_edge_in_r2scan_ev": 2.21}, {"charges": "0/−1", "above_valence_edge_in_hse06_ev": 5.35, "below_conduction_edge_in_hse06_ev": 0.42, "above_valence_edge_in_r2scan_ev": 4.46}, {"charges": "−1/−2", "above_valence_edge_in_hse06_ev": 4.95, "below_conduction_edge_in_hse06_ev": 0.82, "above_valence_edge_in_r2scan_ev": 4.14}, {"charges": "+2/0", "above_valence_edge_in_hse06_ev": 3.82, "below_conduction_edge_in_hse06_ev": 1.95, "above_valence_edge_in_r2scan_ev": 2.91}, {"charges": "0/−2", "above_valence_edge_in_hse06_ev": 5.15, "below_conduction_edge_in_hse06_ev": 0.62, "above_valence_edge_in_r2scan_ev": 4.3}], "vertical_levels": [{"from_charge": "+1", "to_charge": "+2", "above_valence_edge_in_hse06_ev": 1.87, "below_conduction_edge_in_hse06_ev": 3.9}, {"from_charge": "+1", "to_charge": "0", "above_valence_edge_in_hse06_ev": 5.73, "below_conduction_edge_in_hse06_ev": 0.04}, {"from_charge": "0", "to_charge": "+1", "above_valence_edge_in_hse06_ev": 0.12, "below_conduction_edge_in_hse06_ev": 5.65}, {"from_charge": "−1", "to_charge": "0", "above_valence_edge_in_hse06_ev": 3.52, "below_conduction_edge_in_hse06_ev": 2.25}, {"from_charge": "−1", "to_charge": "−2", "above_valence_edge_in_hse06_ev": 6.99, "below_conduction_edge_in_hse06_ev": -1.21, "notes_on_hse06": ["Here it lies within the conduction band."]}, {"from_charge": "−2", "to_charge": "−1", "above_valence_edge_in_hse06_ev": 2.34, "below_conduction_edge_in_hse06_ev": 3.43}], "u_by_charge_in_hse06_ev": {"+1": -1.58, "0": 2.32, "−1": -0.4}, "neutral_formation_energy_as_first_relaxed_in_hse06_ev": 6.07, "neutral_formation_energy_as_first_relaxed_in_r2scan_ev": 6.35, "states_in_hse06": [{"charge": "+2", "unpaired_electrons": 0, "lowest_of_the_charges_tried_at_fermi_levels": "below 3.82 eV", "formation_energy_in_hse06_ev": -2.02, "formation_energy_in_r2scan_ev": 0.02, "correction_included_in_hse06_ev": 0.65, "O_atoms_that_moved_over_1.2_angstrom_and_may_have_moved_the_defect": 2, "unpaired_electrons_tried_in_either_method": [0], "starts": {"HSE06": 1, "r²SCAN": 14}, "largest_force_ev_per_angstrom": 0.011, "relaxed_positions_of_atoms_that_moved_over_0.15_angstrom": {"Al2": [3.59, 6.7, 4.7], "Al6": [3.06, 8.33, 6.96], "Al10": [5.99, 6.04, 2.3], "Al12": [2.96, 8.33, -0.27], "Al13": [9.62, 2.0, 4.32], "Al20": [0.51, 7.71, 0.58], "Al21": [0.58, 6.06, 3.19], "Al27": [2.76, 5.8, 1.96], "Al28": [4.6, -0.18, 10.04], "O30": [2.79, 7.52, -1.82], "O31": [9.15, 10.65, 9.89], "O32": [1.56, 9.23, 0.13], "O33": [4.64, 9.26, 7.07], "O34": [1.33, 4.69, 2.23], "O39": [10.23, 5.53, 7.3], "O40": [1.39, 7.0, 6.83], "O43": [8.31, 3.92, 7.72], "O44": [0.46, 11.58, 0.72], "O48": [8.4, 3.19, 4.08], "O55": [10.82, 5.92, 4.85], "O60": [2.37, 6.97, 0.75], "O62": [3.21, 0.77, 10.32], "O63": [10.82, 2.71, 0.87], "O64": [1.86, 10.1, 2.56], "O65": [2.27, 6.68, 3.44], "O67": [10.5, 6.71, 2.04], "O68": [6.07, 6.3, 0.54], "O70": [8.38, 6.29, 9.1], "O71": [5.2, 6.87, 3.88], "O72": [6.09, 9.31, 4.32], "O74": [2.13, 2.27, 1.54], "O76": [4.42, 9.39, 10.02], "O89": [6.34, 2.31, 7.75], "O93": [6.85, 3.92, 9.86], "O94": [1.97, 9.56, 7.53], "O95": [7.32, 7.19, 2.81], "O96": [10.99, 2.55, 3.46], "Si100": [9.17, 5.12, 8.41], "Si101": [-0.09, 6.68, 6.16], "Si103": [7.48, 3.0, 8.75], "Si105": [0.86, 3.08, 2.04], "Si106": [6.57, 7.74, 4.16], "Si109": [1.54, 6.6, 8.48]}}, {"charge": "+1", "unpaired_electrons": 1, "carriers": "on or beside the defect", "formation_energy_in_hse06_ev": 2.59, "formation_energy_in_r2scan_ev": 3.62, "correction_included_in_hse06_ev": 0.1, "O_atoms_that_moved_over_1.2_angstrom_and_may_have_moved_the_defect": 2, "atoms_with_most_spin": [{"atom": "Al12", "spin": 0.55, "from_where_the_vacancy_was_made_angstrom": 1.8, "bonds": "O at 1.76, O at 1.79, O at 1.89, O at 2.13 Å"}], "unpaired_electrons_tried_in_either_method": [1], "starts": {"HSE06": 1, "r²SCAN": 33}, "largest_force_ev_per_angstrom": 0.022, "relaxed_positions_of_atoms_that_moved_over_0.15_angstrom": {"Al10": [5.87, 6.09, 2.31], "Al12": [3.22, 8.2, 0.05], "Al20": [0.09, 7.86, 0.55], "Al21": [0.46, 6.03, 3.1], "Al27": [2.69, 5.65, 1.92], "O30": [2.77, 7.54, -1.66], "O34": [1.2, 4.59, 2.24], "O48": [8.4, 3.14, 4.06], "O59": [0.34, 7.0, 9.56], "O60": [2.33, 6.28, 0.36], "O95": [7.22, 7.26, 2.83], "O96": [10.96, 2.34, 3.42], "Si105": [0.81, 2.97, 2.02]}}, {"charge": "0", "unpaired_electrons": 0, "carriers": "on or beside the defect", "lowest_of_the_charges_tried_at_fermi_levels": "above 3.82 eV and below 5.15 eV", "formation_energy_in_hse06_ev": 5.62, "formation_energy_in_r2scan_ev": 5.83, "O_atoms_that_moved_over_1.2_angstrom_and_may_have_moved_the_defect": 1, "shortest_new_or_shortened_unbridged_contacts_between_the_films_cations": ["Al27–Si109 at 2.65 Å"], "other_minima": [{"uncorrected_energy_over_this_in_hse06_ev": 0.45, "unpaired_electrons": 0}], "unpaired_electrons_tried_in_either_method": [0, 2], "starts": {"HSE06": 2, "r²SCAN": 47}, "largest_force_ev_per_angstrom": 0.012, "relaxed_positions_of_atoms_that_moved_over_0.15_angstrom": {"Al16": [8.86, 7.98, 2.34], "Al20": [-0.01, 7.9, 0.61], "Al27": [2.81, 6.09, 1.64], "O30": [2.77, 7.49, -1.47], "O34": [1.08, 4.56, 2.17], "O37": [10.31, 9.29, 1.63], "O59": [0.39, 6.91, 9.74], "O67": [10.26, 6.83, 2.1], "O78": [1.96, 5.03, 8.71], "O79": [2.16, 2.78, 9.31], "O84": [8.96, 8.74, 3.86], "O96": [10.97, 2.2, 3.34], "Si105": [0.78, 2.97, 1.98], "Si109": [1.89, 6.3, 9.7]}}, {"charge": "−1", "unpaired_electrons": 1, "carriers": "on or beside the defect", "formation_energy_in_hse06_ev": 10.98, "formation_energy_in_r2scan_ev": 10.29, "correction_included_in_hse06_ev": 0.32, "O_atoms_that_moved_over_1.2_angstrom_and_may_have_moved_the_defect": 1, "shortest_new_or_shortened_unbridged_contacts_between_the_films_cations": ["Al27–Si109 at 2.63 Å"], "atoms_with_most_spin": [{"atom": "Al20", "spin": 0.28, "from_where_the_vacancy_was_made_angstrom": 3.5, "bonds": "O at 1.73, O at 1.85, O at 1.86, O at 1.93 Å"}, {"atom": "Al27", "spin": 0.18, "from_where_the_vacancy_was_made_angstrom": 3.5, "bonds": "O at 1.83, O at 1.85, O at 1.88, Si at 2.63 Å"}, {"atom": "Si109", "spin": 0.13, "from_where_the_vacancy_was_made_angstrom": 1.8, "bonds": "O at 1.62, O at 1.64, O at 1.72, Al at 2.63 Å"}], "unpaired_electrons_tried_in_either_method": [1], "starts": {"HSE06": 1, "r²SCAN": 35}, "largest_force_ev_per_angstrom": 0.042, "relaxed_positions_of_atoms_that_moved_over_0.15_angstrom": {"Al20": [0.4, 7.63, 0.87], "Al27": [2.76, 6.17, 1.66], "O30": [2.84, 7.48, -1.49], "O32": [1.71, 9.0, 0.47], "O34": [1.1, 4.5, 2.25], "O44": [0.55, 11.4, 0.44], "O55": [10.8, 5.64, 4.79], "O59": [0.49, 6.85, 9.82], "O67": [10.17, 6.7, 2.21], "O84": [8.89, 8.82, 3.79], "O85": [10.05, 7.84, 6.04], "O96": [10.95, 2.12, 3.34], "Si109": [1.99, 6.23, 9.68]}}, {"charge": "−2", "unpaired_electrons": 0, "carriers": "on or beside the defect", "lowest_of_the_charges_tried_at_fermi_levels": "above 5.15 eV", "formation_energy_in_hse06_ev": 15.93, "formation_energy_in_r2scan_ev": 14.43, "correction_included_in_hse06_ev": 1.07, "O_atoms_that_moved_over_1.2_angstrom_and_may_have_moved_the_defect": 1, "shortest_new_or_shortened_unbridged_contacts_between_the_films_cations": ["Al6–Si109 at 2.44 Å", "Al12–Al28 at 2.48 Å"], "unpaired_electrons_tried_in_either_method": [0], "starts": {"HSE06": 1, "r²SCAN": 43}, "largest_force_ev_per_angstrom": 0.034, "relaxed_positions_of_atoms_that_moved_over_0.15_angstrom": {"Al3": [6.57, 0.55, 7.51], "Al6": [3.14, 8.2, 7.79], "Al12": [3.73, 9.02, 0.47], "Al16": [9.26, 8.01, 2.18], "Al20": [0.58, 7.63, 0.59], "Al23": [5.46, 4.86, 10.46], "Al27": [3.06, 6.42, 1.76], "Al28": [4.74, -0.13, 10.28], "O30": [2.03, 6.39, 0.36], "O32": [1.94, 8.93, 0.63], "O33": [4.59, 9.27, 7.02], "O35": [4.42, 5.26, 1.97], "O36": [3.24, 8.73, 4.76], "O37": [10.57, 9.07, 1.45], "O39": [10.42, 5.53, 7.21], "O40": [1.65, 6.63, 5.86], "O42": [5.46, 1.07, 0.88], "O43": [8.37, 4.02, 7.72], "O46": [5.65, 11.05, 8.76], "O50": [7.64, 1.94, 2.05], "O53": [6.2, 7.33, 8.21], "O55": [10.47, 5.77, 4.59], "O56": [6.97, 9.08, 9.61], "O60": [4.23, 7.75, 1.6], "O67": [10.48, 6.69, 1.96], "O76": [4.14, 8.51, 9.3], "O79": [2.11, 2.82, 9.32], "O83": [4.26, 3.56, 10.49], "O93": [6.8, 3.98, 9.82], "Si101": [0.06, 6.51, 5.84], "Si103": [7.49, 3.11, 8.72], "Si109": [1.8, 6.61, 9.07]}}], "notes_on_the_results": {"warnings": ["HSE06 often shares a hole between two O in silica, as at five of our six sites of Al there, where spin resonance finds it on one."]}}